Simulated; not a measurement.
{"formula": "Li3Al2RhO6", "space_group": "C2/m", "property": "orbital make-up of the electronic states", "method": {"name": "r²SCAN, with Löwdin's projections of the states", "program": "our DFT code", "known_error": "In our tests on 61 crystals, our DFT code and VASP agreed within 0.05 eV on a centre and 1 point on a share nine times in ten, but another choice of orbitals often changes a share by 10 to 60% of itself, and typically moves a centre by 0.1 eV, or by 0.3 for an early metal's d and 0.7 for a metal's p."}, "notes": ["Our DFT code projects the states on free atoms' orbitals, made orthogonal by Löwdin's method, and our own script averages over energy, so counts and shares are approximate.", "A shell's centre is the mean energy of the middle 80% of its filled states, over all its element's atoms, and its marks are the means around their 10% and 90% points. Its count includes its share of the bonds, so a formally empty shell has one too.", "What a shell has below the lowest energy that is counted, as in the 2s bands of N, O and F, is left out, so its count can be short.", "Energies are from the valence-band top, and states are counted down to −12 eV. A shell may have gaps between its marks, so its centre is a mean and needn't be a level. Weight in a distant band can pull a mark far out, and the centre too.", "The shares of the highest filled and the lowest empty state are means over any states that are degenerate with them. Those within 0.3 eV can differ, since a flatter band nearby can outweigh that state.", "The rest of the states lies in shells that aren't named, such as most elements' outer s, or in no orbital, as between the atoms. Most metals' empty p shells aren't projected on, so their neighbours' counts and shares take in part of that weight.", "The remaining notes are on the crystal's structure and ground state.", "In our tests on compounds of Rh, Ir, Pd, Pt or Au with oxygen or a halogen, the gap in r²SCAN was typically 30 to 50% narrower than HSE06's, which may itself be too wide."], "values": {"filled_shells": {"Al 3p": {"electrons_per_atom": 0.6, "centre_eV": -5.31, "lower_mark_eV": -6.5, "upper_mark_eV": -3.0}, "Rh 4d": {"electrons_per_atom": 7.4, "centre_eV": -2.16, "lower_mark_eV": -6.2, "upper_mark_eV": -0.2}, "O 2p": {"electrons_per_atom": 5.2, "centre_eV": -3.93, "lower_mark_eV": -6.4, "upper_mark_eV": -1.9}}, "shares_within_0.3_eV_of_the_valence_band_top_percent": {"Rh 4d": 65, "O 2p": 33, "Al 3p": 1, "the rest": 1}, "shares_within_0.3_eV_of_the_conduction_band_bottom_percent": {"Rh 4d": 57, "O 2p": 34, "Al 3p": 1, "the rest": 7}, "shares_of_the_highest_filled_state_percent": {"Rh 4d": 62, "O 2p": 36, "Al 3p": 1, "the rest": 1}, "shares_of_the_lowest_empty_state_percent": {"Rh 4d": 59, "O 2p": 30, "Al 3p": 3, "the rest": 9}}, "structure": {"cell": {"a": 4.969, "b": 8.612, "c": 5.03, "beta": 109.29}, "sites": [["Li", "2a", 0, 0, 0], ["Li", "4g", 0, 0.3358, 0], ["Al", "4h", 0, 0.167, 0.5], ["Rh", "2d", 0, 0.5, 0.5], ["O", "4i", 0.2201, 0, 0.7217], ["O", "8j", 0.2492, 0.1769, 0.2801]], "relaxed_in": "r²SCAN", "starting_structure": "a calculated one, made by putting other elements into a structure from the Materials Project or the Crystallography Open Database and relaxing it with the learned potential PET-OMat"}, "ground_state": {"method": "r²SCAN", "program": "our DFT code", "energy_above_hull_meV_per_atom": 0, "magnetic_order": "none"}, "run_times": {"this_property": ["Our DFT code, r²SCAN single point with density of states (12 atoms, 6×6×6 k-mesh, 2,352-point k-mesh for the density of states): 16 s on 16 vCPUs (Intel Xeon)."]}}